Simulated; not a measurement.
{"formula": "BaCaGeS4", "space_group": "P2_1/m", "property": "Seebeck coefficient against doping and temperature", "of": {"carriers": "holes"}, "method": {"name": "Boltzmann equation at a constant relaxation time, on r²SCAN's bands with spin–orbit coupling and without rVV10", "program": "The DFT code and BoltzTraP2 26.3.1", "known_error": "In our only tests with gaps over 1 eV in r²SCAN, on three oxides and TiCoSb, whose gaps reach 2.2 eV, it fell short of all 14 measured coefficients, typically by a third."}, "notes": ["BoltzTraP2 interpolated the bands from 364 k-points that symmetry leaves distinct, and misses further points near the edges by about 1 meV.", "Each mass is that of one parabolic band with as many holes and the same conductivity or Seebeck coefficient.", "While one sign of carrier conducts, the coefficient depends on how the relaxation time changes with energy, and not on its length. The second set of values has scattering in proportion to the density of states, which in doped crystals missed measurements by more, nearly always falling short, and sometimes had the wrong sign.", "The highest power factor is sought among the dopings of 10¹⁷ to 10²¹ per cm³ that give the coefficient the carriers' own sign, and leave the Fermi level within 0.5 eV of the gap.", "Doping only moves the Fermi level in the static crystal's bands, which is crude at 10²¹ per cm³. Phonon drag and polarons are left out, and whether the crystal can be so doped or so heated isn't calculated.", "The remaining notes are on the crystal's structure and ground state.", "The gap in r²SCAN+rVV10 is typically 20 to 30% too narrow, by our tests."], "caution": "Some of these results are doubtful; see the notes after them.", "structure": {"cell": {"a": 6.6, "b": 6.697, "c": 8.36, "beta": 107.79}, "sites": [["Ba", "2e", 0.2382, 0.25, 0.4342], ["Ca", "2e", 0.27, 0.25, 0.9452], ["Ge", "2e", 0.7217, 0.25, 0.8179], ["S", "2e", 0.9109, 0.25, 0.64], ["S", "2e", 0.9233, 0.25, 0.0789], ["S", "4f", 0.5004, 0.0051, 0.2319]], "relaxed_in": "r²SCAN+rVV10", "starting_structure": "a calculated one, made by putting other elements into a structure from the Materials Project or the Crystallography Open Database and relaxing it with the learned potential PET-OMat"}, "values": {"net_doping_per_cm3": [1e+18, 1e+19, 1e+20, 1e+21], "seebeck_coefficient_microvolt_per_K": {"300 K": [567, 371, 191, 44], "600 K": [659, 461, 266, 85], "900 K": [703, 504, 307, 121]}, "seebeck_coefficient_with_scattering_by_density_of_states_microvolt_per_K": {"300 K": [484, 290, 120, 52], "600 K": [604, 407, 220, 73], "900 K": [662, 464, 270, 94]}, "seebeck_coefficient_by_axis_microvolt_per_K": {"best conducting": {"300 K": [573, 377, 197, 47], "600 K": [664, 466, 271, 88], "900 K": [707, 508, 311, 122]}, "second": {"300 K": [540, 343, 156, -17], "600 K": [610, 412, 215, 37], "900 K": [657, 459, 263, 101]}, "third": {"300 K": [519, 322, 137, -15], "600 K": [595, 397, 202, 22], "900 K": [646, 448, 252, 92]}}, "conductivity_over_relaxation_time_1e18_per_ohm_m_s": {"300 K": [0.029, 0.29, 2.7, 20], "600 K": [0.024, 0.24, 2.3, 18], "900 K": [0.02, 0.2, 2.0, 17]}, "conductivity_over_relaxation_time_by_axis_1e18_per_ohm_m_s": {"best conducting": {"300 K": [0.076, 0.76, 7.2, 57], "600 K": [0.064, 0.64, 6.3, 52], "900 K": [0.057, 0.57, 5.6, 48]}, "second": {"300 K": [0.0079, 0.078, 0.68, 2.1], "600 K": [0.0046, 0.046, 0.42, 1.8], "900 K": [0.0032, 0.031, 0.3, 1.8]}, "third": {"300 K": [0.0041, 0.04, 0.32, 0.84], "600 K": [0.0021, 0.021, 0.18, 0.71], "900 K": [0.0013, 0.013, 0.12, 0.66]}}, "fermi_level_below_the_valence_band_top_eV": {"300 K": [-0.1, -0.04, 0.03, 0.16], "600 K": [-0.27, -0.15, -0.03, 0.16], "900 K": [-0.46, -0.28, -0.1, 0.14]}, "conductivity_mass_in_electron_masses": {"300 K": [0.96, 0.97, 1.0, 1.4], "600 K": [1.2, 1.2, 1.2, 1.5], "900 K": [1.4, 1.4, 1.4, 1.7]}, "seebeck_mass_in_electron_masses": {"300 K": [1.8, 1.8, 1.9, 1.5], "600 K": [1.8, 1.8, 1.8, 1.5], "900 K": [1.7, 1.7, 1.7, 1.5]}, "highest_power_factor_over_relaxation_time_1e10_W_per_m_K2_s": {"300 K": 11, "600 K": 20, "900 K": 28}, "doping_at_that_power_factor_per_cm3": {"300 K": 2e+20, "600 K": 3e+20, "900 K": 5e+20}, "seebeck_coefficient_at_that_power_factor_microvolt_per_K": {"300 K": 138, "600 K": 173, "900 K": 177}, "gap_of_these_bands_eV": 2.83}, "ground_state": {"method": "r²SCAN+rVV10", "program": "dft", "energy_above_hull_meV_per_atom": 11, "magnetic_order": "none"}, "notes_on_the_results": {"notes": ["The bands have a gap of 2.83 eV, against a gap of 2.83 eV without spin–orbit coupling.", "Within 0.3 eV of their top, the valence bands have maxima at Γ (one valley) and at the zone-boundary point k = (0, 0, 0.5) (one valley, 0.28 eV lower). Here k is in the reciprocal axes of the conventional cell. Valleys with a barrier of under 15 meV between them count as one.", "The values without an axis are for grains of all orientations side by side. In so low a symmetry the axes are the conductivity's principal ones, which are found anew at each doping and temperature. It can conduct under 5% as well along the second and along the third as it does at best, so the coefficient there is of little use."]}, "run_times": {"this_property": ["r²SCAN single point (14 atoms, 24 k-points): 12 s on 4 vCPUs (AMD EPYC).", "r²SCAN single point (14 atoms, 120 k-points): 11 s on 16 vCPUs (AMD EPYC).", "r²SCAN single point with band energies (14 atoms, 24 k-points, bands at 87 k-points): 19 s on 16 vCPUs (AMD EPYC).", "r²SCAN single point with band energies, 2 runs (14 atoms, 24 k-points): 15 s (bands at 11 k-points) and 23 s (bands at 38 k-points) on 4 vCPUs (AMD EPYC).", "r²SCAN+SOC single point with band energies, 3 runs (14 atoms, 24 k-points): from 26 s (bands at 39 k-points) to 83 s (bands at 225 k-points) on 16 vCPUs, summing to 2.7 min.", "BoltzTraP2, band interpolation and Boltzmann transport (14 atoms, 12 bands, 364 irreducible k-points): 5 s on 4 vCPUs (AMD EPYC).", "BoltzTraP2, band interpolation and search for valleys (14 atoms, 12 bands, 364 irreducible k-points): 3 s on 4 vCPUs (AMD EPYC).", "Together these used 55 vCPU-minutes."]}}